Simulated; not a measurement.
{"subject": "A step of wet etching: the Si–O bond of Si(OH)F₂–OSiH₃, attacked in water by F⁻, with 4 further water molecules", "context": "The cluster is a free molecule that stands for one site of SiO₂, with no lattice to hold it. The etchant is met in ammonium fluoride and buffered HF. Clusters and etchants are crossed systematically, so this needn't be a workable etch, and one step's rate isn't a film's etch rate.", "cluster_smiles": "O[Si:1](F)(F)[O:2][SiH3]", "etchant_smiles": "[F-:3]", "numbered_atoms": "1 is the centre, 2 leaves it, and 3 or an atom like it attacks. Protons on N, O, S and halogens are free to move, so the names are of the starting forms.", "total_charge": -1, "method": {"search": "A learned potential (OrbMol-v2), with a correction for the solvent that we fitted to DFT, searched at random for the complexes, intermediates and saddles, with protons passing directly or by way of the other molecules. It kept only paths on which the named etchant breaks the named bond, though a water may bind the centre too, and which leave the cluster's other bonds whole. So an attack by another of the molecules, on another bond or on a capping group may be faster. Most of that search ran on a quicker network that we taught to copy the potential, which then refined the lowest. All structures are closed shells, so no path by way of radicals, or of the solid's own electrons and holes, was searched.", "structures_and_vibrations": "B3LYP-D4 in PySCF, in a C-PCM continuum of water with SMD's radii (but at least 2 Å for metals), then converged the lowest candidates, followed each saddle downhill to both its ends by relaxations in short steps, and gave the vibrations, by differences of its forces. Its basis is def2-SVP on H to F, and def2-TZVP on heavier atoms without the main groups' f functions, with diffuse functions on N, chalcogens and halogens. Every structure, vibration and energy here is from DFT or beyond. ", "energies": "Final energies are single points by PySCF, in the def2-TZVPD basis with density fitting, in SMD's continuum of water at 25 °C, with SMD18's radii for Br and I and at least 2 Å for each metal. Elements past Kr have def2's scalar-relativistic core potentials, and there is no other relativity, no spin–orbit coupling and no counterpoise correction. The second continuum is C-PCM, with 1.2 times the van der Waals radii (1.32 Å for H, and at least 2.4 Å for metals) and no surface tensions. The values in a vacuum are on the same structures. There most ions with two or more negative charges don't bind their last electrons, which only the basis holds in. CCSD(T) is a composite estimate of its basis limit in a vacuum, with ωB97M-V's solvation energy added: Hartree–Fock in quadruple zeta, MP2's correlation extrapolated from triple and quadruple zeta (both by PySCF), and Psi4's DLPNO-CCSD(T) less its local MP2 in triple zeta, with its normal cut-offs, but for a tight one on pairs and looser ones on triples. The bases are jun-cc-pV(n+d)Z for H, B to F and Al to Cl, cc-pwCVnZ for the d block, and aug-cc-pwCVnZ less its highest diffuse shell for the heavier p block, with core potentials from Cu on. The d block's outer cores and the heavier p block's d shells are correlated, and other cores are frozen. On 14 small reactions of ours, the local approximation was 0.014 eV (0.6% of their mean size) from canonical CCSD(T) on average, and at most 0.04 eV (3%), and bound every complex a little too weakly.", "charges_and_bond_orders": "Charges, Wiberg's bond orders (both in intrinsic atomic orbitals) and frontier levels are ωB97M-V's in SMD. Atoms are numbered by their lines in that point's own structure, and angles are in degrees.", "free_energies": "A free energy adds to each method's energy the zero-point and thermal terms of a rigid rotor and harmonic oscillator, with Grimme's free-rotor entropy for soft modes, at 1 mol/L. Each state is the lowest arrangement that was found for it, with no symmetry number or entropy of conformers, so values are for one bond. Changes of conformer and of hydrogen bonds, the moves of protons away from an intermediate's centre or within the reactants' and products' complexes, and a metal's uptake of water are all taken to be fast.", "barriers_and_rates": "The barrier is the largest rise in free energy along the path, from the separate reactants, their complex, or any intermediate that is reached before that rise's top. B3LYP-D4, with estimated thermal terms, judges which minima off the path are so reached. But where such a minimum seemed deep enough to raise the barrier, and its way in lay within about 30 kJ/mol of that top, ωB97M-V at 25 °C settles it for all methods. Every method's barrier is along the path that is lowest by ωB97M-V, which needn't be its own lowest. Rates are Eyring's, with no tunnelling or recrossing. The continuum is that of pure water at 25 °C at every temperature, which is a rough stand-in for a hot or concentrated bath, and its own entropy is counted in the energy. Bringing molecules together costs a gas's entropy here, so a barrier from the separate reactants probably grows too fast with temperature, by roughly 15 kJ/mol in 100 K, and these rates give no reliable activation energy."}, "known_errors": "These calculations missed their check against measurements, in every method. On 31 measured rates of molecules in water, ωB97M-V's barriers are 13 kJ/mol (17%) off on average, which is over a hundredfold in rate. It orders 49 of 53 clearly different pairs of molecules' rates rightly, but its differences are about as far off as the measured ones are large. Against 19 etch rates of Si, Ge and their compounds, each taken as one site's barrier, it's 27 kJ/mol (30%) off, and orders only 16 of 21 clear pairs rightly, so it doesn't predict selectivities. Its 22 activation energies are 30 kJ/mol (51%) too low on average. No molecule tested an oxidation, fluoride's attack on Si, or any bond of Si or Ge but Si–O, and nothing tested HfO₂, ZrO₂, a low-k film or any III–V compound but AlN. For Si–O bonds, ωB97M-V's barriers are 13 kJ/mol (19%) too high on average for four methylsiloxanes with H₃O⁺ and OH⁻, but 30 (30%) too low against six etch rates of silica. In our own tests, three new searches in place of the one, with an earlier and less thorough way of following them up, moved 102 barriers by 4 kJ/mol (6%) on average, 13 of them by over 10, and by at most 26. Converging and vibrating the structures again in a triple-zeta basis on every atom moved 21 smaller cases' barriers by 1.2 kJ/mol (1.4%) on average, and by at most 4. The forces leave out the grid's response. Adding it, on a finer grid, moved 34 structures' free energies by 0.3 kJ/mol on average (0.4% of a typical barrier), and by at most 3.", "separate_reactants": {"about": "The zero of every level is the cluster alone at 1 mol/L, and the etchant together with its waters at 1 mol/L, each in the continuum. The etchant's waters are arranged as in a further search, for forms with fewer hydrogen bonds, whose softer vibrations lower the free energy. ", "cluster": {"centre": "Si2", "centre's_charge": 2.09, "centre's_neighbours": [{"atoms": "Si2–O5", "group": "O(Si), which leaves", "length_ang": 1.585, "bond_order": 0.78, "charge": -1.02, "hydrogen_bonds_accepted": 0}, {"atoms": "Si2–O1", "group": "OH", "length_ang": 1.609, "bond_order": 0.79, "charge": -0.91, "hydrogen_bonds_accepted": 0, "angle_from_the_leaving_atom": 111}, {"atoms": "Si2–F3", "group": "F", "length_ang": 1.598, "bond_order": 0.64, "charge": -0.58, "hydrogen_bonds_accepted": 0, "angle_from_the_leaving_atom": 110}, {"atoms": "Si2–F4", "group": "F", "length_ang": 1.598, "bond_order": 0.64, "charge": -0.58, "hydrogen_bonds_accepted": 0, "angle_from_the_leaving_atom": 110}], "highest_filled_eV": -11.554, "lowest_empty_eV": 0.622, "imaginary_modes_counted_as_real_per_cm": ["61i"]}, "etchant_with_its_waters": {"molecules": "F⁻ + 4 H₂O", "highest_filled_eV": -11.175, "imaginary_modes_counted_as_real_per_cm": ["52i", "10i"]}}, "mechanism": "associative: the centre takes a new group, and the bond breaks afterwards", "lowest_path_found": [{"point": "the reactants' complex", "molecules": "Si₂H₄O₂F₂ + F⁻ + 4 H₂O", "free_energy_at_25_C_kJ_per_mol": {"ωB97M-V": 27.4, "PBE0-D3(BJ)": 22.9, "r²SCAN-D4": 17.5, "LC-ωPBE-D3(BJ)": 30.7, "CCSD(T)": 33.2, "ωB97M-V in C-PCM": 19.6}, "energy_without_thermal_terms_by_ωB97M-V_kJ_per_mol": -50.1, "centre": "Si2", "centre's_charge": 2.05, "centre's_neighbours": [{"atoms": "Si2–O5", "group": "O(Si), which leaves", "length_ang": 1.594, "bond_order": 0.76, "charge": -1.02, "hydrogen_bonds_accepted": 0}, {"atoms": "Si2–O1", "group": "OH", "length_ang": 1.592, "bond_order": 0.85, "charge": -0.95, "hydrogen_bonds_accepted": 1, "angle_from_the_leaving_atom": 116}, {"atoms": "Si2–F3", "group": "F", "length_ang": 1.603, "bond_order": 0.63, "charge": -0.58, "hydrogen_bonds_accepted": 0, "angle_from_the_leaving_atom": 109}, {"atoms": "Si2–F4", "group": "F", "length_ang": 1.606, "bond_order": 0.63, "charge": -0.58, "hydrogen_bonds_accepted": 0, "angle_from_the_leaving_atom": 109}], "imaginary_modes_counted_as_real_per_cm": ["14i"]}, {"point": "saddle 1", "what": "Between the two ends of its descents, Si2–F7 forms.", "unstable_mode_per_cm": "19i", "that_mode_mostly_changes": ["Si2–F7"], "free_energy_at_25_C_kJ_per_mol": {"ωB97M-V": 26.0, "PBE0-D3(BJ)": 32.9, "r²SCAN-D4": 20.9, "LC-ωPBE-D3(BJ)": 36.1, "CCSD(T)": 33.9, "ωB97M-V in C-PCM": 26.6}, "energy_without_thermal_terms_by_ωB97M-V_kJ_per_mol": -54.1, "note": "By ωB97M-V, with the thermal terms, it lies under a neighbouring minimum, and so is no barrier from that side.", "centre": "Si2", "centre's_charge": 2.02, "centre's_neighbours": [{"atoms": "Si2–O5", "group": "O(Si), which leaves", "length_ang": 1.613, "bond_order": 0.74, "charge": -1.02, "hydrogen_bonds_accepted": 0}, {"atoms": "Si2–O1", "group": "OH", "length_ang": 1.605, "bond_order": 0.82, "charge": -0.93, "hydrogen_bonds_accepted": 0, "angle_from_the_leaving_atom": 121}, {"atoms": "Si2–F3", "group": "F", "length_ang": 1.628, "bond_order": 0.59, "charge": -0.61, "hydrogen_bonds_accepted": 0, "angle_from_the_leaving_atom": 101}, {"atoms": "Si2–F4", "group": "F", "length_ang": 1.607, "bond_order": 0.62, "charge": -0.58, "hydrogen_bonds_accepted": 0, "angle_from_the_leaving_atom": 114}, {"atoms": "Si2–F7", "group": "F", "length_ang": 2.418, "bond_order": 0.14, "charge": -0.64, "hydrogen_bonds_accepted": 3, "angle_from_the_leaving_atom": 79}]}, {"point": "intermediate 1", "what": "an adduct", "molecules": "Si₂H₄O₂F₃⁻ + 4 H₂O", "free_energy_at_25_C_kJ_per_mol": {"ωB97M-V": -2.8, "PBE0-D3(BJ)": 1.5, "r²SCAN-D4": -7.2, "LC-ωPBE-D3(BJ)": 5.2, "CCSD(T)": 4.9, "ωB97M-V in C-PCM": -8.7}, "energy_without_thermal_terms_by_ωB97M-V_kJ_per_mol": -93.6, "centre": "Si2", "centre's_charge": 1.98, "centre's_neighbours": [{"atoms": "Si2–O5", "group": "O(Si), which leaves", "length_ang": 1.662, "bond_order": 0.67, "charge": -1.03, "hydrogen_bonds_accepted": 0}, {"atoms": "Si2–O1", "group": "OH", "length_ang": 1.664, "bond_order": 0.71, "charge": -0.9, "hydrogen_bonds_accepted": 1, "angle_from_the_leaving_atom": 121}, {"atoms": "Si2–F3", "group": "F", "length_ang": 1.711, "bond_order": 0.49, "charge": -0.65, "hydrogen_bonds_accepted": 0, "angle_from_the_leaving_atom": 92}, {"atoms": "Si2–F4", "group": "F", "length_ang": 1.643, "bond_order": 0.59, "charge": -0.6, "hydrogen_bonds_accepted": 0, "angle_from_the_leaving_atom": 118}, {"atoms": "Si2–F7", "group": "F", "length_ang": 1.725, "bond_order": 0.48, "charge": -0.63, "hydrogen_bonds_accepted": 1, "angle_from_the_leaving_atom": 90}]}, {"point": "saddle 2", "what": "Between the two ends of its descents, Si2–O8 forms.", "unstable_mode_per_cm": "58i", "that_mode_mostly_changes": ["Si2–O8"], "free_energy_at_25_C_kJ_per_mol": {"ωB97M-V": 24.6, "PBE0-D3(BJ)": 34.4, "r²SCAN-D4": 22.2, "LC-ωPBE-D3(BJ)": 36.8, "CCSD(T)": 33.4, "ωB97M-V in C-PCM": 17.9}, "energy_without_thermal_terms_by_ωB97M-V_kJ_per_mol": -61.7, "centre": "Si2", "centre's_charge": 1.97, "centre's_neighbours": [{"atoms": "Si2–O5", "group": "O(Si), which leaves", "length_ang": 1.668, "bond_order": 0.65, "charge": -1.03, "hydrogen_bonds_accepted": 0}, {"atoms": "Si2–O1", "group": "OH", "length_ang": 1.705, "bond_order": 0.63, "charge": -0.88, "hydrogen_bonds_accepted": 1, "angle_from_the_leaving_atom": 105}, {"atoms": "Si2–F3", "group": "F", "length_ang": 1.666, "bond_order": 0.56, "charge": -0.62, "hydrogen_bonds_accepted": 0, "angle_from_the_leaving_atom": 101}, {"atoms": "Si2–F4", "group": "F", "length_ang": 1.689, "bond_order": 0.53, "charge": -0.64, "hydrogen_bonds_accepted": 0, "angle_from_the_leaving_atom": 99}, {"atoms": "Si2–F7", "group": "F", "length_ang": 1.703, "bond_order": 0.5, "charge": -0.61, "hydrogen_bonds_accepted": 1, "angle_from_the_leaving_atom": 98}, {"atoms": "Si2–O8", "group": "OH₂", "length_ang": 2.705, "bond_order": 0.1, "charge": -0.79, "hydrogen_bonds_accepted": 0, "angle_from_the_leaving_atom": 175}]}, {"point": "intermediate 2", "what": "an adduct", "molecules": "Si₂H₆O₃F₃⁻ + 3 H₂O", "free_energy_at_25_C_kJ_per_mol": {"ωB97M-V": 24.1, "PBE0-D3(BJ)": 35.1, "r²SCAN-D4": 20.5, "LC-ωPBE-D3(BJ)": 33.4, "CCSD(T)": 37.5, "ωB97M-V in C-PCM": 16.3}, "energy_without_thermal_terms_by_ωB97M-V_kJ_per_mol": -73.7, "centre": "Si2", "centre's_charge": 1.94, "centre's_neighbours": [{"atoms": "Si2–O5", "group": "O(Si), which leaves", "length_ang": 1.741, "bond_order": 0.55, "charge": -1.01, "hydrogen_bonds_accepted": 1}, {"atoms": "Si2–O1", "group": "OH", "length_ang": 1.731, "bond_order": 0.59, "charge": -0.9, "hydrogen_bonds_accepted": 1, "angle_from_the_leaving_atom": 90}, {"atoms": "Si2–F3", "group": "F", "length_ang": 1.713, "bond_order": 0.5, "charge": -0.63, "hydrogen_bonds_accepted": 0, "angle_from_the_leaving_atom": 90}, {"atoms": "Si2–F4", "group": "F", "length_ang": 1.706, "bond_order": 0.51, "charge": -0.65, "hydrogen_bonds_accepted": 0, "angle_from_the_leaving_atom": 174}, {"atoms": "Si2–F7", "group": "F", "length_ang": 1.688, "bond_order": 0.52, "charge": -0.64, "hydrogen_bonds_accepted": 0, "angle_from_the_leaving_atom": 94}, {"atoms": "Si2–O8", "group": "OH₂", "length_ang": 2.0, "bond_order": 0.33, "charge": -0.7, "hydrogen_bonds_accepted": 0, "angle_from_the_leaving_atom": 89}]}, {"point": "saddle 3", "what": "Between the two ends of its descents, H17 moves from O11 to O9 and H23 moves from O8 to O11.", "unstable_mode_per_cm": "756i", "that_mode_mostly_changes": ["O9–H17", "O11–H17"], "free_energy_at_25_C_kJ_per_mol": {"ωB97M-V": 60.5, "PBE0-D3(BJ)": 60.7, "r²SCAN-D4": 41.8, "LC-ωPBE-D3(BJ)": 63.3, "CCSD(T)": 81.0, "ωB97M-V in C-PCM": 54.2}, "energy_without_thermal_terms_by_ωB97M-V_kJ_per_mol": -29.1, "centre": "Si2", "centre's_charge": 1.92, "centre's_neighbours": [{"atoms": "Si2–O5", "group": "O(Si), which leaves", "length_ang": 1.793, "bond_order": 0.5, "charge": -1.0, "hydrogen_bonds_accepted": 1}, {"atoms": "Si2–O1", "group": "OH", "length_ang": 1.754, "bond_order": 0.56, "charge": -0.9, "hydrogen_bonds_accepted": 1, "angle_from_the_leaving_atom": 90}, {"atoms": "Si2–F3", "group": "F", "length_ang": 1.734, "bond_order": 0.48, "charge": -0.64, "hydrogen_bonds_accepted": 0, "angle_from_the_leaving_atom": 89}, {"atoms": "Si2–F4", "group": "F", "length_ang": 1.728, "bond_order": 0.49, "charge": -0.66, "hydrogen_bonds_accepted": 0, "angle_from_the_leaving_atom": 178}, {"atoms": "Si2–F7", "group": "F", "length_ang": 1.721, "bond_order": 0.49, "charge": -0.66, "hydrogen_bonds_accepted": 0, "angle_from_the_leaving_atom": 90}, {"atoms": "Si2–O8", "group": "OH", "length_ang": 1.805, "bond_order": 0.5, "charge": -0.86, "hydrogen_bonds_accepted": 1, "angle_from_the_leaving_atom": 92}], "other_changing_bonds": [{"atoms": "O8–H23", "length_ang": 1.421, "bond_order": 0.26}, {"atoms": "O9–H17", "length_ang": 1.212, "bond_order": 0.42}, {"atoms": "O11–H17", "length_ang": 1.208, "bond_order": 0.42}, {"atoms": "O11–H23", "length_ang": 1.069, "bond_order": 0.59}]}, {"point": "intermediate 3", "what": "an adduct", "molecules": "Si₂H₅O₃F₃²⁻ + H₃O⁺ + 2 H₂O", "free_energy_at_25_C_kJ_per_mol": {"ωB97M-V": 60.4, "PBE0-D3(BJ)": 62.7, "r²SCAN-D4": 46.0, "LC-ωPBE-D3(BJ)": 64.8, "CCSD(T)": 79.4, "ωB97M-V in C-PCM": 54.7}, "energy_without_thermal_terms_by_ωB97M-V_kJ_per_mol": -35.6, "centre": "Si2", "centre's_charge": 1.92, "centre's_neighbours": [{"atoms": "Si2–O5", "group": "O(Si), which leaves", "length_ang": 1.813, "bond_order": 0.47, "charge": -0.98, "hydrogen_bonds_accepted": 1}, {"atoms": "Si2–O1", "group": "OH", "length_ang": 1.762, "bond_order": 0.55, "charge": -0.9, "hydrogen_bonds_accepted": 1, "angle_from_the_leaving_atom": 89}, {"atoms": "Si2–F3", "group": "F", "length_ang": 1.726, "bond_order": 0.49, "charge": -0.66, "hydrogen_bonds_accepted": 0, "angle_from_the_leaving_atom": 90}, {"atoms": "Si2–F4", "group": "F", "length_ang": 1.726, "bond_order": 0.49, "charge": -0.66, "hydrogen_bonds_accepted": 0, "angle_from_the_leaving_atom": 176}, {"atoms": "Si2–F7", "group": "F", "length_ang": 1.737, "bond_order": 0.47, "charge": -0.64, "hydrogen_bonds_accepted": 0, "angle_from_the_leaving_atom": 87}, {"atoms": "Si2–O8", "group": "OH", "length_ang": 1.771, "bond_order": 0.55, "charge": -0.89, "hydrogen_bonds_accepted": 1, "angle_from_the_leaving_atom": 92}]}, {"point": "saddle 4", "what": "Between the two ends of its descents, H16 moves from O9 to O5.", "unstable_mode_per_cm": "379i", "that_mode_mostly_changes": ["O5–H16", "O9–H16"], "free_energy_at_25_C_kJ_per_mol": {"ωB97M-V": 56.1, "PBE0-D3(BJ)": 59.3, "r²SCAN-D4": 42.1, "LC-ωPBE-D3(BJ)": 60.9, "CCSD(T)": 74.2, "ωB97M-V in C-PCM": 50.1}, "energy_without_thermal_terms_by_ωB97M-V_kJ_per_mol": -37.1, "note": "By ωB97M-V, with the thermal terms, it lies under a neighbouring minimum, and so is no barrier from that side.", "centre": "Si2", "centre's_charge": 1.92, "centre's_neighbours": [{"atoms": "Si2–O5", "group": "O(Si), which leaves", "length_ang": 1.846, "bond_order": 0.44, "charge": -0.93, "hydrogen_bonds_accepted": 1}, {"atoms": "Si2–O1", "group": "OH", "length_ang": 1.761, "bond_order": 0.56, "charge": -0.9, "hydrogen_bonds_accepted": 1, "angle_from_the_leaving_atom": 92}, {"atoms": "Si2–F3", "group": "F", "length_ang": 1.733, "bond_order": 0.47, "charge": -0.64, "hydrogen_bonds_accepted": 0, "angle_from_the_leaving_atom": 86}, {"atoms": "Si2–F4", "group": "F", "length_ang": 1.708, "bond_order": 0.5, "charge": -0.66, "hydrogen_bonds_accepted": 0, "angle_from_the_leaving_atom": 90}, {"atoms": "Si2–F7", "group": "F", "length_ang": 1.716, "bond_order": 0.5, "charge": -0.66, "hydrogen_bonds_accepted": 0, "angle_from_the_leaving_atom": 175}, {"atoms": "Si2–O8", "group": "OH", "length_ang": 1.774, "bond_order": 0.55, "charge": -0.91, "hydrogen_bonds_accepted": 1, "angle_from_the_leaving_atom": 88}], "other_changing_bonds": [{"atoms": "O5–H16", "length_ang": 1.263, "bond_order": 0.36}, {"atoms": "O9–H16", "length_ang": 1.158, "bond_order": 0.47}]}, {"point": "intermediate 4", "what": "an adduct", "molecules": "Si₂H₆O₃F₃⁻ + 3 H₂O", "free_energy_at_25_C_kJ_per_mol": {"ωB97M-V": 41.6, "PBE0-D3(BJ)": 50.5, "r²SCAN-D4": 36.7, "LC-ωPBE-D3(BJ)": 50.5, "CCSD(T)": 55.5, "ωB97M-V in C-PCM": 33.0}, "energy_without_thermal_terms_by_ωB97M-V_kJ_per_mol": -53.9, "centre": "Si2", "centre's_charge": 1.94, "centre's_neighbours": [{"atoms": "Si2–O5", "group": "OH(Si), which leaves", "length_ang": 2.024, "bond_order": 0.31, "charge": -0.84, "hydrogen_bonds_accepted": 0}, {"atoms": "Si2–O1", "group": "OH", "length_ang": 1.746, "bond_order": 0.58, "charge": -0.91, "hydrogen_bonds_accepted": 1, "angle_from_the_leaving_atom": 88}, {"atoms": "Si2–F3", "group": "F", "length_ang": 1.693, "bond_order": 0.51, "charge": -0.65, "hydrogen_bonds_accepted": 0, "angle_from_the_leaving_atom": 85}, {"atoms": "Si2–F4", "group": "F", "length_ang": 1.691, "bond_order": 0.52, "charge": -0.65, "hydrogen_bonds_accepted": 0, "angle_from_the_leaving_atom": 173}, {"atoms": "Si2–F7", "group": "F", "length_ang": 1.715, "bond_order": 0.49, "charge": -0.63, "hydrogen_bonds_accepted": 0, "angle_from_the_leaving_atom": 82}, {"atoms": "Si2–O8", "group": "OH", "length_ang": 1.729, "bond_order": 0.59, "charge": -0.9, "hydrogen_bonds_accepted": 1, "angle_from_the_leaving_atom": 89}]}, {"point": "saddle 5", "what": "Between the two ends of its descents, Si2–O5 breaks.", "unstable_mode_per_cm": "34i", "that_mode_mostly_changes": ["Si2–O5"], "free_energy_at_25_C_kJ_per_mol": {"ωB97M-V": 42.2, "PBE0-D3(BJ)": 50.8, "r²SCAN-D4": 38.1, "LC-ωPBE-D3(BJ)": 53.7, "CCSD(T)": 53.6, "ωB97M-V in C-PCM": 35.7}, "energy_without_thermal_terms_by_ωB97M-V_kJ_per_mol": -52.6, "centre": "Si2", "centre's_charge": 1.97, "centre's_neighbours": [{"atoms": "Si2–O5", "group": "OH(Si), which leaves", "length_ang": 2.538, "bond_order": 0.12, "charge": -0.89, "hydrogen_bonds_accepted": 0}, {"atoms": "Si2–O1", "group": "OH", "length_ang": 1.716, "bond_order": 0.61, "charge": -0.89, "hydrogen_bonds_accepted": 1, "angle_from_the_leaving_atom": 86}, {"atoms": "Si2–F3", "group": "F", "length_ang": 1.69, "bond_order": 0.53, "charge": -0.64, "hydrogen_bonds_accepted": 0, "angle_from_the_leaving_atom": 79}, {"atoms": "Si2–F4", "group": "F", "length_ang": 1.657, "bond_order": 0.56, "charge": -0.63, "hydrogen_bonds_accepted": 0, "angle_from_the_leaving_atom": 173}, {"atoms": "Si2–F7", "group": "F", "length_ang": 1.677, "bond_order": 0.53, "charge": -0.62, "hydrogen_bonds_accepted": 0, "angle_from_the_leaving_atom": 78}, {"atoms": "Si2–O8", "group": "OH", "length_ang": 1.718, "bond_order": 0.62, "charge": -0.9, "hydrogen_bonds_accepted": 1, "angle_from_the_leaving_atom": 83}]}, {"point": "the products' complex", "molecules": "SiH₂O₂F₃⁻ + SiH₄O + 3 H₂O", "free_energy_at_25_C_kJ_per_mol": {"ωB97M-V": 7.4, "PBE0-D3(BJ)": 10.2, "r²SCAN-D4": 1.8, "LC-ωPBE-D3(BJ)": 15.8, "CCSD(T)": 13.1, "ωB97M-V in C-PCM": 0.6}, "energy_without_thermal_terms_by_ωB97M-V_kJ_per_mol": -81.6, "centre": "Si2", "centre's_charge": 1.99, "centre's_neighbours": [{"atoms": "Si2–O5", "group": "OH(Si), which leaves", "length_ang": 3.702, "bond_order": 0, "charge": -0.91, "hydrogen_bonds_accepted": 1}, {"atoms": "Si2–O1", "group": "OH", "length_ang": 1.664, "bond_order": 0.69, "charge": -0.89, "hydrogen_bonds_accepted": 1}, {"atoms": "Si2–F3", "group": "F", "length_ang": 1.709, "bond_order": 0.5, "charge": -0.65, "hydrogen_bonds_accepted": 0}, {"atoms": "Si2–F4", "group": "F", "length_ang": 1.725, "bond_order": 0.47, "charge": -0.63, "hydrogen_bonds_accepted": 1}, {"atoms": "Si2–F7", "group": "F", "length_ang": 1.643, "bond_order": 0.59, "charge": -0.61, "hydrogen_bonds_accepted": 0}, {"atoms": "Si2–O9", "group": "OH", "length_ang": 1.668, "bond_order": 0.71, "charge": -0.93, "hydrogen_bonds_accepted": 0}]}], "barrier": {"at_25_C_kJ_per_mol": {"ωB97M-V": 63.3, "PBE0-D3(BJ)": 62.7, "r²SCAN-D4": 53.2, "LC-ωPBE-D3(BJ)": 64.8, "CCSD(T)": 81.0, "ωB97M-V in C-PCM": 63.4}, "range_over_the_methods_kJ_per_mol": 27.8, "that_range_as_percent_of_ωB97M-V's_barrier": 44, "by_ωB97M-V_it_runs": "from intermediate 1 to saddle 3", "its_parts_by_ωB97M-V_kJ_per_mol": {"energy_in_a_vacuum": 115.4, "the_continuum": -50.9, "zero_point_energy": -10.5, "thermal_enthalpy": -7.4, "minus_T_times_entropy": 16.7}, "the_same_rise_by_the_structures'_B3LYP-D4_kJ_per_mol": 58.2}, "rates": [{"celsius": 25, "barrier_by_ωB97M-V_kJ_per_mol": 63.3, "log10_of_the_rate_per_second_with_1_mol_per_L_of_etchant": {"ωB97M-V": 1.7, "PBE0-D3(BJ)": 1.8, "r²SCAN-D4": 3.5, "LC-ωPBE-D3(BJ)": 1.4, "CCSD(T)": -1.4, "ωB97M-V in C-PCM": 1.7}, "log10_of_the_dilute_rate_constant_from_the_separate_reactants_by_ωB97M-V_L_per_mol_s": 2.2}, {"celsius": 80, "barrier_by_ωB97M-V_kJ_per_mol": 76.0, "log10_of_the_rate_per_second_with_1_mol_per_L_of_etchant": {"ωB97M-V": 1.6, "PBE0-D3(BJ)": 1.4, "r²SCAN-D4": 3.9, "LC-ωPBE-D3(BJ)": 1.1, "CCSD(T)": -1.4, "ωB97M-V in C-PCM": 2.6}}], "another_path": {"mechanism": "associative: the centre takes a new group, and the bond breaks afterwards", "points": ["the reactants' complex", "saddle 1", "intermediate 1", "saddle 2", "intermediate 2", {"point": "saddle 6", "what": "Between the two ends of its descents, H16 moves from O9 to O5 and H20 moves from O8 to O9.", "unstable_mode_per_cm": "446i", "that_mode_mostly_changes": ["O5–H16", "O9–H16"], "free_energy_at_25_C_kJ_per_mol": {"ωB97M-V": 61.9, "PBE0-D3(BJ)": 64.0, "r²SCAN-D4": 48.0, "LC-ωPBE-D3(BJ)": 65.4, "CCSD(T)": 79.5, "ωB97M-V in C-PCM": 53.1}, "energy_without_thermal_terms_by_ωB97M-V_kJ_per_mol": -28.6, "centre": "Si2", "centre's_charge": 1.92, "centre's_neighbours": [{"atoms": "Si2–O5", "group": "O(Si), which leaves", "length_ang": 1.873, "bond_order": 0.42, "charge": -0.94, "hydrogen_bonds_accepted": 1}, {"atoms": "Si2–O1", "group": "OH", "length_ang": 1.763, "bond_order": 0.55, "charge": -0.9, "hydrogen_bonds_accepted": 1, "angle_from_the_leaving_atom": 91}, {"atoms": "Si2–F3", "group": "F", "length_ang": 1.712, "bond_order": 0.51, "charge": -0.66, "hydrogen_bonds_accepted": 0, "angle_from_the_leaving_atom": 175}, {"atoms": "Si2–F4", "group": "F", "length_ang": 1.725, "bond_order": 0.48, "charge": -0.64, "hydrogen_bonds_accepted": 0, "angle_from_the_leaving_atom": 86}, {"atoms": "Si2–F7", "group": "F", "length_ang": 1.705, "bond_order": 0.5, "charge": -0.66, "hydrogen_bonds_accepted": 0, "angle_from_the_leaving_atom": 87}, {"atoms": "Si2–O8", "group": "OH", "length_ang": 1.767, "bond_order": 0.55, "charge": -0.9, "hydrogen_bonds_accepted": 1, "angle_from_the_leaving_atom": 90}], "other_changing_bonds": [{"atoms": "O5–H16", "length_ang": 1.276, "bond_order": 0.35}, {"atoms": "O8–H20", "length_ang": 1.621, "bond_order": 0.15}, {"atoms": "O9–H16", "length_ang": 1.147, "bond_order": 0.48}]}, "intermediate 4", "saddle 5", "the products' complex"], "barrier_at_25_C_kJ_per_mol": {"ωB97M-V": 64.7, "PBE0-D3(BJ)": 64.0, "r²SCAN-D4": 55.2, "LC-ωPBE-D3(BJ)": 65.4, "CCSD(T)": 79.5, "ωB97M-V in C-PCM": 61.8}}, "net_reaction": {"about": "That bond's reaction with the neutral reagent, between separate molecules in the continuum with no explicit water, each at 1 mol/L but for water, which is pure. Against eight measured equilibria, ωB97M-V's net reactions are 28 kJ/mol (109%) too favourable for the four in which HF replaces a borate's OH, and 6 (47%) off on average for the rest. Against the NBS tables (Wagman et al., J. Phys. Chem. Ref. Data 11, Suppl. 2, 1982), ωB97M-V in SMD hydrates a lone HF 14 kJ/mol (43%) too weakly, and a water 4 kJ/mol (16%) too strongly, which by itself makes the side with HF too high.", "smiles": "F + O[Si](F)(F)O[SiH3] >> O[SiH3] + O[Si](F)(F)F", "free_energy_at_25_C_kJ_per_mol": {"ωB97M-V": -18.7, "PBE0-D3(BJ)": -17.5, "r²SCAN-D4": -22.7, "LC-ωPBE-D3(BJ)": -14.8, "CCSD(T)": -18.5, "ωB97M-V in C-PCM": -15.3}, "energy_without_thermal_terms_by_ωB97M-V_kJ_per_mol": -12.4}, "other_saddles_or_held_points": {"about": "These are the structures' own B3LYP-D4 energies, with no thermal terms, above the reactants' complex. None is on the paths above.", "list": [{"between": ["the reactants' complex", "an adduct"], "is_a_saddle": true, "energy_kJ_per_mol": 36.2, "changing_bonds_ang": ["O–H 1.03", "Si–O 2.23", "F–H 1.44"]}, {"between": ["intermediate 1", "an adduct"], "is_a_saddle": true, "energy_kJ_per_mol": 57.4, "changing_bonds_ang": ["O–H 1.47", "O–H 1.05", "O–H 1.44", "O–H 1.06", "O–H 1.14", "O–H 1.29"]}, {"between": ["intermediate 4", "an adduct"], "is_a_saddle": true, "energy_kJ_per_mol": 64.2, "changing_bonds_ang": ["Si–F 2.22", "F–H 1.15", "O–H 1.19"]}, {"between": ["the products' complex", "an adduct"], "is_a_saddle": true, "energy_kJ_per_mol": 64.3, "changing_bonds_ang": ["Si–O 1.90", "O–H 1.22", "O–H 1.20"]}]}, "starts_in_the_search": 9560, "doubts": ["Some of these results are doubtful; see the notes after them."], "series": ["Si–OSiH₃, with OH or F on the centre, in which what changes is the number of F groups on the centre", "Si(OH)F₂–OSiH₃ with each etchant"], "structures_ang": {"the separate cluster": ["O -1.799 0.250 1.042", "Si -0.204 0.268 1.256", "F 0.288 1.692 1.790", "F 0.234 -0.749 2.408", "O 0.548 -0.094 -0.092", "Si 0.784 -0.392 -1.704", "H -2.414 0.453 1.764", "H -0.520 -0.711 -2.328", "H 1.712 -1.537 -1.819", "H 1.371 0.819 -2.318"], "the reactants' complex": ["O -1.481 1.221 0.259", "Si -0.555 1.952 -0.810", "F -1.136 1.665 -2.275", "F -0.669 3.547 -0.673", "O 0.985 1.542 -0.784", "Si 2.614 1.594 -0.530", "F -0.551 0.109 2.191", "O -2.165 -2.048 1.982", "O 0.229 -1.820 -1.411", "O -2.423 -1.323 -0.773", "O 1.353 -1.257 1.014", "H -1.074 0.757 1.119", "H 2.885 1.619 0.924", "H 3.218 0.399 -1.156", "H 3.150 2.822 -1.161", "H -2.348 -1.951 1.023", "H -1.575 -1.280 2.163", "H 0.672 -1.606 -0.550", "H 0.586 -1.177 -2.042", "H -2.332 -0.399 -0.470", "H -1.507 -1.547 -1.064", "H 0.659 -0.742 1.507", "H 1.462 -2.077 1.518"], "saddle 1": ["O 1.176 -1.026 -1.660", "Si 1.475 0.531 -1.405", "F 2.435 0.847 -2.681", "F 2.525 0.871 -0.237", "O 0.328 1.647 -1.600", "Si -1.095 2.228 -0.987", "F 0.172 0.188 0.603", "O -2.019 -1.178 0.906", "O -0.345 -2.854 -0.435", "O 1.430 -1.874 1.756", "O 0.743 1.836 2.581", "H 0.577 -1.612 -1.124", "H -2.121 1.166 -0.904", "H -1.550 3.255 -1.955", "H -0.893 2.873 0.328", "H -1.240 -0.565 0.811", "H -2.716 -0.780 0.363", "H -0.753 -3.437 -1.093", "H -1.092 -2.382 0.010", "H 1.078 -2.590 1.203", "H 1.004 -1.074 1.367", "H 0.361 2.690 2.332", "H 0.521 1.239 1.822"], "intermediate 1": ["O 0.912 -0.487 -1.519", "Si 0.550 1.132 -1.390", "F -0.715 0.922 -2.522", "F 1.242 2.217 -2.411", "O -0.507 1.694 -0.238", "Si -2.140 1.882 -0.163", "F 1.863 1.398 -0.303", "O -0.827 -1.186 2.057", "O -1.131 -2.042 -0.539", "O 1.686 -0.048 2.072", "O 2.803 -1.646 0.124", "H 1.650 -0.835 -0.962", "H -2.854 0.609 -0.424", "H -2.459 2.335 1.213", "H -2.610 2.910 -1.125", "H -1.002 -1.483 1.129", "H -1.559 -0.591 2.277", "H -0.424 -1.511 -0.981", "H -1.961 -1.710 -0.914", "H 0.762 -0.399 2.086", "H 1.687 0.623 1.362", "H 2.464 -1.202 0.940", "H 2.570 -2.581 0.230"], "saddle 2": ["O -0.920 -1.148 0.190", "Si 0.775 -1.143 -0.005", "F 2.182 -0.796 -0.827", "F 0.683 -2.585 -0.881", "O 1.384 -1.755 1.422", "Si 0.748 -2.122 2.884", "F 0.727 0.498 0.446", "O -0.009 -0.201 -2.416", "O 1.163 2.916 -0.719", "O -2.553 0.999 0.190", "O -1.287 2.237 -1.935", "H -1.344 -1.942 -0.162", "H -0.240 -3.227 2.782", "H 0.076 -0.946 3.495", "H 1.858 -2.555 3.768", "H 1.137 2.025 -0.309", "H -0.469 2.623 -1.551", "H 0.841 0.025 -2.820", "H -2.442 1.456 1.038", "H 1.889 2.873 -1.360", "H -1.945 0.216 0.237", "H -1.783 1.889 -1.156", "H -0.471 0.665 -2.310"], "intermediate 2": ["O -0.676 -1.720 0.075", "Si 0.748 -1.277 -0.803", "F 1.996 -0.704 -1.828", "F 0.477 -2.537 -1.921", "O 0.936 0.121 0.217", "Si 1.835 1.473 -0.002", "F 1.820 -2.223 0.093", "O -0.438 -0.196 -1.996", "O -1.864 1.610 -0.704", "O -2.215 -0.015 1.433", "O 0.283 0.006 2.875", "H -1.098 -2.509 -0.289", "H 1.528 2.160 -1.283", "H 3.296 1.205 0.051", "H 1.503 2.402 1.109", "H -0.986 0.512 -1.531", "H -2.726 1.784 -1.112", "H 0.057 0.255 -2.699", "H -1.579 0.195 2.144", "H -2.065 1.115 0.136", "H -1.714 -0.704 0.916", "H 0.344 -0.906 3.196", "H 0.539 -0.046 1.921"], "saddle 3": ["O -1.234 -1.232 0.320", "Si 0.405 -1.548 -0.216", "F 2.019 -1.825 -0.786", "F -0.074 -3.076 -0.865", "O 0.944 0.010 0.489", "Si 2.494 0.498 0.704", "F 0.819 -2.351 1.249", "O 0.039 -0.766 -1.802", "O -0.779 1.947 0.399", "O -2.520 0.513 1.816", "O -1.344 1.301 -1.854", "H -1.818 -1.961 0.073", "H 3.196 0.793 -0.573", "H 3.312 -0.468 1.481", "H 2.438 1.769 1.477", "H -0.069 1.225 0.501", "H -1.116 1.715 -0.742", "H 0.833 -0.685 -2.347", "H -2.273 0.415 2.748", "H -1.512 1.612 0.989", "H -2.037 -0.221 1.330", "H -0.978 1.920 -2.506", "H -0.745 0.416 -1.885"], "intermediate 3": ["O -0.897 -1.240 0.603", "Si 0.494 -1.505 -0.446", "F 1.860 -1.754 -1.473", "F -0.047 -3.109 -0.785", "O 1.126 0.132 0.011", "Si 2.383 0.394 1.044", "F 1.437 -2.143 0.866", "O -0.387 -0.853 -1.837", "O -0.509 2.024 -0.050", "O -1.727 0.873 1.896", "O -1.889 1.247 -2.049", "H -1.540 -1.956 0.525", "H 2.665 1.855 0.977", "H 3.620 -0.322 0.652", "H 2.060 0.079 2.459", "H 0.214 1.252 -0.094", "H -1.129 1.836 -0.851", "H 0.155 -0.908 -2.636", "H -1.257 0.943 2.741", "H -1.044 1.743 0.775", "H -1.415 0.008 1.478", "H -2.803 1.030 -1.809", "H -1.373 0.375 -1.999"], "saddle 4": ["O -1.208 -1.136 0.454", "Si 0.425 -1.552 -0.055", "F 2.072 -1.934 -0.433", "F 0.720 -2.076 1.544", "O 1.049 0.128 0.391", "Si 2.654 0.535 0.492", "F -0.029 -3.138 -0.530", "O 0.145 -0.947 -1.699", "O -0.540 1.953 0.341", "O -1.983 0.713 2.157", "O -1.279 1.256 -2.072", "H -1.755 -0.910 -0.310", "H 3.341 0.518 -0.821", "H 3.389 -0.308 1.461", "H 2.669 1.936 0.991", "H 0.231 1.089 0.383", "H -0.959 1.808 -0.567", "H -0.070 -1.669 -2.305", "H -2.951 0.740 2.140", "H -1.215 1.674 1.029", "H -1.723 -0.077 1.591", "H -2.208 1.005 -2.188", "H -0.774 0.390 -1.994"], "intermediate 4": ["O -0.654 -1.541 1.059", "Si 0.413 -1.618 -0.320", "F 1.498 -1.498 -1.615", "F 0.031 -3.219 -0.707", "O 1.095 0.219 0.185", "Si 2.440 0.495 1.147", "F 1.709 -2.114 0.687", "O -0.797 -0.878 -1.310", "O -0.598 2.157 0.000", "O -2.233 0.584 1.520", "O -0.720 1.424 -2.656", "H -0.252 -1.888 1.867", "H 2.565 1.971 1.235", "H 3.645 -0.067 0.506", "H 2.259 -0.050 2.510", "H 0.432 0.993 0.095", "H -0.807 2.074 -0.959", "H -1.658 -0.837 -0.872", "H -3.116 0.343 1.204", "H -1.330 1.697 0.482", "H -1.673 -0.230 1.380", "H -1.519 1.464 -3.201", "H -0.730 0.517 -2.240"], "saddle 5": ["O -1.185 -1.276 0.257", "Si 0.269 -1.849 -0.450", "F 1.856 -2.026 -1.006", "F -0.168 -3.419 -0.745", "O 1.222 0.439 0.094", "Si 2.234 0.579 1.399", "F 0.858 -2.068 1.105", "O -0.154 -1.098 -1.935", "O -0.765 2.230 0.020", "O -1.688 0.612 2.111", "O -1.774 1.049 -2.256", "H -1.843 -1.006 -0.399", "H 2.795 1.956 1.442", "H 3.338 -0.388 1.231", "H 1.532 0.338 2.685", "H 0.505 1.132 0.021", "H -1.220 1.883 -0.786", "H 0.540 -1.160 -2.607", "H -1.006 0.619 2.799", "H -1.216 1.798 0.781", "H -1.445 -0.143 1.514", "H -1.522 1.530 -3.059", "H -1.161 0.269 -2.213"], "the products' complex": ["O -0.518 1.269 -0.195", "Si -1.600 0.609 -1.274", "F -0.494 0.913 -2.540", "F -2.762 0.324 -0.032", "O 2.020 0.654 -0.495", "Si 2.505 -0.192 -1.831", "F -2.677 1.623 -1.988", "O -0.551 0.830 2.483", "O -1.650 -1.019 -1.635", "O 2.080 -0.063 2.179", "O -2.478 -1.191 2.210", "H -0.677 1.156 0.778", "H 3.867 -0.689 -1.525", "H 1.610 -1.345 -2.103", "H 2.564 0.669 -3.039", "H -1.150 0.052 2.534", "H 0.361 0.458 2.467", "H -2.647 -0.762 1.344", "H 1.059 0.939 -0.437", "H 2.153 0.124 1.214", "H 2.165 -1.026 2.253", "H -1.059 -1.270 -2.359", "H -2.121 -2.065 1.991"], "saddle 6": ["O 0.356 -1.720 -0.830", "Si -1.297 -1.386 -0.318", "F -1.923 -2.639 -1.302", "F -1.143 -2.495 0.993", "O -0.681 -0.079 0.875", "Si 0.016 -0.332 2.347", "F -2.877 -0.990 0.190", "O -1.440 -0.168 -1.591", "O -1.067 1.986 -0.283", "O 1.392 2.650 -0.888", "O 2.270 0.115 -0.668", "H 1.537 -0.569 -0.725", "H 1.157 -1.275 2.272", "H 0.529 0.989 2.798", "H -0.954 -0.818 3.359", "H -0.853 1.098 0.411", "H -0.152 2.347 -0.518", "H -0.756 -0.287 -2.263", "H 1.768 1.730 -0.810", "H -1.307 1.351 -1.039", "H 1.832 3.168 -0.197", "H 0.692 -2.544 -0.451", "H 2.900 -0.131 -1.361"]}, "notes_on_the_results": {"doubts": ["For saddle 1: the surface is so flat that the vibrations don't confirm it as a saddle."]}, "run_times": ["search by a learned potential (OrbMol-v2) plus a model of solvation, 2 runs (13 to 23 atoms): 417 to 1,728 s each on 16 vCPUs (AMD EPYC, Intel Xeon).", "convergence of saddles, with the descents to their ends, by B3LYP-D4 in C-PCM water, in PySCF, 11 runs (23 atoms): 224 to 994 s each on 8 vCPUs (AMD EPYC, Intel Xeon).", "relaxation of the lowest candidates by B3LYP-D4 in C-PCM water, in PySCF, 6 runs (23 atoms): 259 to 622 s each on 8 vCPUs (AMD EPYC, Intel Xeon).", "vibrations by B3LYP-D4 in C-PCM water, in PySCF, 12 runs (23 atoms): 446 to 1,069 s each on 16 vCPUs (AMD EPYC, Intel Xeon).", "def2-TZVPD single points in PySCF, in four functionals in SMD water, and in ωB97M-V also in C-PCM and a vacuum, 22 runs (2 to 23 atoms): 11 to 1,365 s each on 4 vCPUs (AMD EPYC, Intel Xeon).", "search by a learned potential (OrbMol-v2) plus a model of solvation, 4 runs (2 to 10 atoms): 11 to 237 s each on 4 vCPUs (AMD EPYC, Intel Xeon).", "relaxation of the lowest candidates by B3LYP-D4 in C-PCM water, in PySCF, 5 runs (2 to 13 atoms): 12 to 294 s each on 4 vCPUs (AMD EPYC).", "vibrations by B3LYP-D4 in C-PCM water, in PySCF, 5 runs (2 to 13 atoms): 7 to 176 s each on 4 vCPUs (AMD EPYC, Intel Xeon)."]}